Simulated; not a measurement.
{"series": "Rh adatoms on faces of Ag", "what_changes": "the face", "about": "These values are gathered from the members' own records, and the series may have further members that aren't given here. A pair of members is compared in the methods that have both. The methods disagree on it if two put it in opposite orders, each by more than any stated margin, and it's otherwise too close to tell if one is within that margin. Signs are counted likewise. A percentage is null where the mean size is within the margin. Agreement between methods doesn't show that they're right.", "quantities": [{"quantity": "barrier for hopping, in the easiest direction, in eV", "methods_and_checks": ["Plane-wave PAW in the DFT code. Sites and paths were searched on a learned potential that was corrected to each member's first method, and were converged in every semilocal one, while any hybrid's values are single points. A barrier for hopping is the highest saddle on the lowest route that was found from the adatom's lowest site to a copy of it, less that site's energy. On flat faces, mostly of metals, r²SCAN+rVV10's barriers have a median error of 26% against 87 measurements, which misses our mark of 20%."], "members": [{"member": "Ag(100)", "r²SCAN+rVV10": 0.894, "PBEsol": 1.107, "RPBE": 0.892}, {"member": "Ag(110)", "note": "Its own record lists a doubt, and the adatom is only metastable on the surface. A rearranged structure has an adsorption energy of -4.20 eV in r²SCAN+rVV10.", "r²SCAN+rVV10": 0.449, "PBEsol": 0.482, "RPBE": 0.393}, {"member": "Ag(111)", "r²SCAN+rVV10": 0.042, "PBEsol": 0.05, "RPBE": 0.032}], "agreement": {"margin": 0.02, "all methods": {"on_each_member's_sign": {"agree": 3, "disagree": 0}, "on_each_pair's_order": {"agree": 3, "disagree": 0}}, "PBEsol against r²SCAN+rVV10": {"on_each_member's_sign": {"agree": 3, "disagree": 0}, "on_each_pair's_order": {"agree": 3, "disagree": 0}, "mean_difference": 0.0847, "mean_absolute_difference_as_percent_of_the_mean_size": 18.3, "mean_absolute_difference_in_changes_between_members_as_percent_of_their_mean_size": 24.1}, "RPBE against r²SCAN+rVV10": {"on_each_member's_sign": {"agree": 3, "disagree": 0}, "on_each_pair's_order": {"agree": 3, "disagree": 0}, "mean_difference": -0.0227, "mean_absolute_difference_as_percent_of_the_mean_size": 4.9, "mean_absolute_difference_in_changes_between_members_as_percent_of_their_mean_size": 6.3}}}, {"quantity": "barrier for exchange with a surface atom, in eV", "methods_and_checks": ["Plane-wave PAW in the DFT code. Sites and paths were searched on a learned potential that was corrected to each member's first method, and were converged in every semilocal one, while any hybrid's values are single points. In an exchange the adatom takes a surface atom's place, and that atom becomes the adatom. On flat faces, mostly of metals, r²SCAN+rVV10's barriers have a median error of 26% against 87 measurements, which misses our mark of 20%."], "members": [{"member": "Ag(100)", "r²SCAN+rVV10": 0.515, "PBEsol": 0.546, "RPBE": 0.403}, {"member": "Ag(110)", "note": "Its own record lists a doubt, and the adatom is only metastable on the surface. A rearranged structure has an adsorption energy of -4.20 eV in r²SCAN+rVV10.", "r²SCAN+rVV10": 0.297, "PBEsol": 0.332, "RPBE": 0.241}], "agreement": {"margin": 0.02, "all methods": {"on_each_member's_sign": {"agree": 2, "disagree": 0}, "on_each_pair's_order": {"agree": 1, "disagree": 0}}, "PBEsol against r²SCAN+rVV10": {"on_each_member's_sign": {"agree": 2, "disagree": 0}, "on_each_pair's_order": {"agree": 1, "disagree": 0}, "mean_difference": 0.033, "mean_absolute_difference_as_percent_of_the_mean_size": 8.1, "mean_absolute_difference_in_changes_between_members_as_percent_of_their_mean_size": 1.8}, "RPBE against r²SCAN+rVV10": {"on_each_member's_sign": {"agree": 2, "disagree": 0}, "on_each_pair's_order": {"agree": 1, "disagree": 0}, "mean_difference": -0.084, "mean_absolute_difference_as_percent_of_the_mean_size": 20.7, "mean_absolute_difference_in_changes_between_members_as_percent_of_their_mean_size": 25.7}}}, {"quantity": "adsorption energy, in eV", "methods_and_checks": ["Plane-wave PAW in the DFT code. Sites and paths were searched on a learned potential that was corrected to each member's first method, and were converged in every semilocal one, while any hybrid's values are single points. An adsorption energy is from the clean slab and the free atom, and is negative where the atom binds. Against 26 measured adsorption energies of metal atoms, nearly all on metals, r²SCAN+rVV10's median error is 26% (0.53 eV; always guessing the measured median gives 15%), and it binds too strongly in 21. That misses our mark of 10%."], "members": [{"member": "Ag(100)", "r²SCAN+rVV10": -3.263, "PBEsol": -4.061, "RPBE": -2.769}, {"member": "Ag(110)", "note": "Its own record lists a doubt, and the adatom is only metastable on the surface. A rearranged structure has an adsorption energy of -4.20 eV in r²SCAN+rVV10.", "r²SCAN+rVV10": -3.734, "PBEsol": -4.536, "RPBE": -3.098}, {"member": "Ag(111)", "r²SCAN+rVV10": -2.78, "PBEsol": -3.402, "RPBE": -2.252}], "agreement": {"margin": 0.02, "all methods": {"on_each_member's_sign": {"agree": 3, "disagree": 0}, "on_each_pair's_order": {"agree": 3, "disagree": 0}}, "PBEsol against r²SCAN+rVV10": {"on_each_member's_sign": {"agree": 3, "disagree": 0}, "on_each_pair's_order": {"agree": 3, "disagree": 0}, "mean_difference": -0.741, "mean_absolute_difference_as_percent_of_the_mean_size": 22.7, "mean_absolute_difference_in_changes_between_members_as_percent_of_their_mean_size": 18.9}, "RPBE against r²SCAN+rVV10": {"on_each_member's_sign": {"agree": 3, "disagree": 0}, "on_each_pair's_order": {"agree": 3, "disagree": 0}, "mean_difference": 0.553, "mean_absolute_difference_as_percent_of_the_mean_size": 17.0, "mean_absolute_difference_in_changes_between_members_as_percent_of_their_mean_size": 14.9}}}]}